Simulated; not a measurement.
{"material": "ErSi on diamond(110)", "family": "contacts to diamond", "design": {"semiconductor": "diamond", "face": "(110)", "contact": "ErSi", "termination": null}, "name": "ErSi on diamond(110)", "semiconductor": "diamond", "semiconductor_face": "(110)", "contact": "ErSi", "contact_structure": "CrB type", "contact_space_group": "Cmcm", "spin": "none, so any magnetic order is left out", "terminating_element": null, "segregated_element": null, "method": "Periodic cells of alternating semiconductor and contact, each with two interfaces and its own orientation of the contact, which takes the strain. The learned potential PET-MAD chose each cell's endings and arrangement. Our DFT code then relaxed all but the semiconductor's middle in r²SCAN (PAW, 480 eV). A barrier joins r²SCAN's Fermi level to the bulk's HSE06 band edges through the electrostatic potential in that middle, with spin–orbit coupling in the valence edge. It and the interface energy are means of the cell's two interfaces. The interface energy is against the bulk semiconductor and the strained contact, whose strain energy is the learned potential's, at the chemical potentials given, which are in the middle of any range that is left free, and against the pure element for any added atoms. That with no reservoir has each cell at the potentials that favour it least, of those that the two crystals allow. A relaxation has settled once its forces are under 0.12 eV/Å and the next step promises under 0.03 eV, or once they are under 0.35 eV/Å and two steps have gained under 0.03 eV.", "check_against_measurements": {"summary": "This method failed its comparison with measurements on such contacts. Against published hole barriers of 38 contacts on bare or terminated diamond, it was 0.62 eV off (root mean square), and 0.31 eV too high on average. The difference between two contacts or terminations was 0.66 eV off, which ties with the 0.67 eV of predicting none. Compounds and interface energies are unchecked. That comparison came before terminated faces were made to keep their order, and a rerun of most of those cases was no better. The calculated gap is 5.30 eV, against a measured 5.47 (as quoted by Baumann and Nemanich, Journal of Applied Physics 83, 2072, 1998). So these values are this method's, and aren't known to be a real contact's.", "properties": {}}, "known_limit": "Where our DFT code holds a lanthanide's 4f shell in the core, it uses pslibrary's PAW files with an added f projector. That projector was set by agreement with VASP, so a repeat in VASP isn't wholly independent.", "notes": ["with one cell, the barrier is that of the arrangement found, and another search could give a different one", "the 4f electrons of Er are held in the core, as for a trivalent atom", "every interface is clean and at 0 K; the search lets the outer 3 to 4 Å of each crystal mix, which for a reactive metal can take up most or all of the contact, as that may be only 11 Å thick", "the search is short and can miss the lowest arrangement, and the barriers have no image lowering or band bending", "the k-mesh is shifted to leave out the zone's centre, so states at a band's very edge aren't sampled; a negative barrier means that the Fermi level lies in the band, and its size is rough", "VASP supplied the band edges' small steps from the k-mesh to the true extrema, and the spin–orbit shift", "the learned potential was given Y in place of Er"], "electron_barrier_eV": 4.1, "hole_barrier_eV": 1.2, "hse06_band_gap_eV": 5.3, "interface_energy_J_per_m2": 3.58, "interface_energy_with_no_reservoir_J_per_m2": 3.85, "values_are": "means over the cells", "cells_without_a_result": 0, "barrier_standard_error_eV": 0.14, "barrier_standard_error_is": "from the 0.14 eV by which such a contact's cells usually scatter", "chemical_potentials_against_the_elements_eV": {"C": 0.0, "Er": -0.9, "Si": -0.9}, "cells": [{"contact_face": "(021)", "contact_strains_percent": [3.4, -4.2], "area_angstrom2": 53.8, "formula": "C180Er20Si18", "electron_barrier_eV": 4.1, "hole_barrier_eV": 1.2, "interface_energy_J_per_m2": 3.58, "k_mesh": [6, 2, 1], "largest_force_eV_per_angstrom": 0.301, "relaxation_settled": true, "thickest_mixed_layer_angstrom": 0.0, "contact_atoms": 38, "contact_atoms_over_3.6_angstrom_from_the_semiconductors": 26, "structure_from_the_learned_potential": {"lattice_angstrom": [[2.518, 3.561, 0.0], [-10.071, 7.121, 0.0], [2.791, -0.281, 34.421]], "species": ["Si", "Si", "Si", "Si", "Er", "Er", "Er", "Er", "Si", "C", "C", "C", "C", "C", "C", "C", "C", "C", "C", "C", "C", "C", "C", "C", "C", "C", "C", "C", "C", "C", "C", "C", "C", "C", "C", "C", "C", "C", "C", "C", "C", "C", "C", "C", "C", "C", "C", "C", "C", "C", "C", "C", "C", "C", "C", "C", "C", "C", "C", "C", "C", "C", "C", "C", "C", "C", "C", "C", "C", "C", "C", "C", "C", "C", "C", "C", "C", "C", "C", "C", "C", "C", "C", "C", "C", "C", "C", "C", "C", "C", "C", "C", "C", "C", "C", "C", "C", "C", "C", "C", "C", "C", "C", "C", "C", "C", "C", "C", "C", "C", "C", "C", "C", "C", "C", "C", "C", "C", "C", "C", "C", "C", "C", "C", "C", "C", "C", "C", "C", "C", "C", "C", "C", "C", "C", "C", "C", "C", "C", "C", "C", "C", "C", "C", "C", "C", "C", "C", "C", "C", "C", "C", "C", "C", "C", "C", "C", "C", "C", "C", "C", "C", "C", "C", "C", "C", "C", "C", "C", "C", "C", "C", "C", "C", "C", "C", "C", "C", "C", "C", "C", "C", "C", "C", "C", "C", "C", "C", "C", "Si", "Er", "Er", "Er", "Er", "Si", "Si", "Si", "Si", "Er", "Er", "Er", "Er", "Si", "Si", "Si", "Si", "Er", "Er", "Er", "Er", "Si", "Si", "Si", "Si", "Er", "Er", "Er", "Er"], "cartesian_positions_angstrom": [[-1.032, 3.861, -13.579], [-7.346, 5.731, -13.373], [-5.397, 4.309, -12.818], [0.845, 2.634, -12.83], [-2.769, 5.133, -11.651], [-2.029, 1.844, -11.592], [-5.77, 7.321, -11.346], [-9.18, 7.214, -11.269], [-5.201, 4.244, -10.542], [-1.232, 5.383, -9.523], [-7.558, 6.21, -9.523], [-6.306, 8.934, -9.492], [-2.507, 2.689, -9.458], [-2.526, 6.206, -9.446], [-6.266, 5.384, -9.422], [1.257, 1.823, -9.428], [-1.226, 1.813, -9.418], [-7.562, 9.736, -9.381], [-3.836, 5.357, -9.385], [-5.024, 6.265, -9.345], [0.018, 2.535, -9.3], [-1.258, 4.456, -8.252], [-7.543, 7.122, -8.23], [0.001, 3.598, -8.234], [-2.514, 3.58, -8.222], [-6.293, 8.017, -8.207], [1.258, 4.432, -8.193], [-8.818, 7.977, -8.189], [-7.56, 10.676, -8.183], [-3.776, 4.439, -8.17], [-5.041, 7.153, -8.148], [-2.528, 7.122, -8.141], [-6.298, 4.454, -8.14], [-1.256, 5.34, -6.956], [-2.516, 2.678, -6.941], [-7.557, 6.236, -6.935], [-6.303, 8.904, -6.933], [-1.264, 1.777, -6.932], [-0.003, 2.663, -6.935], [1.256, 1.767, -6.922], [-2.522, 6.222, -6.91], [-6.294, 5.351, -6.906], [-7.562, 9.788, -6.915], [-3.784, 5.336, -6.91], [-5.037, 6.243, -6.893], [-1.255, 4.452, -5.68], [-7.555, 7.123, -5.667], [-0.002, 3.557, -5.674], [-6.299, 8.018, -5.666], [-2.51, 3.559, -5.673], [1.258, 4.449, -5.666], [-8.817, 8.008, -5.659], [-0.005, -0.005, -5.662], [-5.03, 3.564, -5.651], [-3.768, 4.45, -5.66], [-3.778, 8.014, -5.651], [-5.04, 7.129, -5.649], [-0.006, 2.67, -4.407], [-7.564, 6.232, -4.407], [-2.516, 2.674, -4.411], [-1.254, 5.342, -4.412], [-6.302, 8.9, -4.405], [1.252, 1.782, -4.404], [-1.264, 1.78, -4.408], [-2.513, 6.229, -4.401], [-7.559, 9.792, -4.404], [-3.775, 5.342, -4.403], [-6.3, 5.347, -4.4], [-5.038, 6.234, -4.4], [-7.553, 7.121, -3.147], [-6.294, 8.011, -3.147], [-2.518, 7.121, -3.147], [-3.777, 4.451, -3.147], [-5.036, 7.121, -3.147], [-3.777, 8.011, -3.147], [-2.518, 3.561, -3.147], [-1.259, 4.451, -3.147], [-7.553, 10.682, -3.147], [-8.812, 8.011, -3.147], [0.0, 3.561, -3.147], [-1.259, 0.89, -3.147], [-6.294, 8.902, -1.888], [-7.553, 6.231, -1.888], [-3.777, 5.341, -1.888], [-2.518, 6.231, -1.888], [-6.294, 5.341, -1.888], [-5.036, 6.231, -1.888], [-1.259, 5.341, -1.888], [-2.518, 2.67, -1.888], [-8.812, 8.902, -1.888], [-7.553, 9.792, -1.888], [-1.259, 1.78, -1.888], [0.0, 2.67, -1.888], [-7.553, 7.121, -0.629], [-6.294, 8.011, -0.629], [-2.518, 7.121, -0.629], [-3.777, 4.451, -0.629], [-5.036, 7.121, -0.629], [-3.777, 8.011, -0.629], [-2.518, 3.561, -0.629], [-1.259, 4.451, -0.629], [-7.553, 10.682, -0.629], [-8.812, 8.011, -0.629], [0.0, 3.561, -0.629], [1.259, 4.451, -0.629], [-6.294, 8.902, 0.629], [-7.553, 6.231, 0.629], [-3.777, 5.341, 0.629], [-2.518, 6.231, 0.629], [-6.294, 5.341, 0.629], [-5.036, 6.231, 0.629], [-1.259, 5.341, 0.629], [-2.518, 2.67, 0.629], [-8.812, 8.902, 0.629], [-7.553, 9.792, 0.629], [-1.259, 1.78, 0.629], [0.0, 2.67, 0.629], [-7.553, 7.121, 1.888], [-6.294, 8.011, 1.888], [-2.518, 7.121, 1.888], [-3.777, 4.451, 1.888], [-5.036, 7.121, 1.888], [-3.777, 8.011, 1.888], [-2.518, 3.561, 1.888], [-1.259, 4.451, 1.888], [-7.553, 10.682, 1.888], [-8.812, 8.011, 1.888], [0.0, 3.561, 1.888], [1.259, 4.451, 1.888], [-6.294, 8.902, 3.147], [-7.553, 6.231, 3.147], [-3.777, 5.341, 3.147], [-2.518, 6.231, 3.147], [-6.294, 5.341, 3.147], [-5.036, 6.231, 3.147], [-1.259, 5.341, 3.147], [-2.518, 2.67, 3.147], [-8.812, 8.902, 3.147], [-7.553, 9.792, 3.147], [-1.259, 1.78, 3.147], [0.0, 2.67, 3.147], [-3.777, 4.451, 4.4], [-5.038, 3.563, 4.394], [1.268, 4.453, 4.406], [-3.778, 8.018, 4.402], [-1.258, 4.452, 4.414], [-5.032, 7.123, 4.404], [0.005, 3.568, 4.403], [-10.068, 7.114, 4.411], [-8.817, 8.015, 4.419], [-2.517, 3.561, 4.405], [-6.297, 8.006, 4.41], [-7.562, 7.122, 4.42], [-3.771, 5.339, 5.64], [-5.035, 6.234, 5.652], [-2.511, 6.224, 5.646], [-6.295, 5.351, 5.661], [-1.25, 1.785, 5.661], [-1.252, 5.34, 5.68], [0.001, 2.69, 5.667], [1.258, 1.793, 5.679], [-2.511, 2.672, 5.674], [-7.551, 9.793, 5.68], [-6.292, 8.898, 5.675], [-7.555, 6.234, 5.696], [-2.509, 7.118, 6.88], [-6.282, 4.45, 6.889], [-3.773, 4.428, 6.892], [-5.039, 7.137, 6.909], [1.264, 4.454, 6.925], [0.002, 3.605, 6.928], [0.004, 0.025, 6.934], [-2.518, 3.569, 6.945], [-6.302, 7.998, 6.96], [-1.269, 4.457, 6.968], [-8.807, 7.977, 6.974], [-7.552, 7.112, 6.994], [1.24, 1.922, 8.039], [-3.785, 5.309, 8.088], [-1.248, 1.837, 8.118], [-4.97, 6.221, 8.126], [-7.58, 9.762, 8.158], [-2.548, 6.198, 8.167], [-0.001, 2.64, 8.172], [-6.275, 5.362, 8.191], [-6.302, 8.888, 8.197], [-2.505, 2.647, 8.229], [-1.254, 5.366, 8.258], [-7.571, 6.185, 8.266], [-3.605, 7.333, 9.296], [0.369, 4.375, 10.012], [-3.031, 4.272, 10.099], [-6.776, 9.751, 10.331], [-6.039, 6.45, 10.396], [0.428, 1.838, 11.579], [-3.406, 7.275, 11.57], [-1.449, 5.86, 12.121], [-7.767, 7.729, 12.323], [-1.447, 3.201, 13.31], [-5.202, 8.566, 13.437], [-4.196, 5.16, 13.485], [2.095, 3.38, 13.539], [-1.668, 6.035, 14.622], [-7.925, 7.808, 14.745], [0.223, 4.698, 15.313], [-6.021, 6.465, 15.388], [-3.489, 7.336, 16.56], [0.244, 2.012, 16.498], [-6.251, 9.293, 16.671], [-2.518, 3.969, 16.613], [0.017, 4.841, 17.784], [-6.227, 6.609, 17.86], [1.924, 3.499, 18.42], [-4.337, 5.269, 18.551], [-1.81, 6.143, 19.688], [-8.102, 7.928, 19.629], [-4.56, 8.107, 19.864], [-0.804, 2.739, 19.733]]}, "structure_relaxed_in_r2scan": {"lattice_angstrom": [[2.518, 3.561, 0.0], [-10.071, 7.121, 0.0], [2.902, -0.43, 34.227]], "species": ["Si", "Si", "Si", "Si", "Er", "Er", "Er", "Er", "Si", "C", "C", "C", "C", "C", "C", "C", "C", "C", "C", "C", "C", "C", "C", "C", "C", "C", "C", "C", "C", "C", "C", "C", "C", "C", "C", "C", "C", "C", "C", "C", "C", "C", "C", "C", "C", "C", "C", "C", "C", "C", "C", "C", "C", "C", "C", "C", "C", "C", "C", "C", "C", "C", "C", "C", "C", "C", "C", "C", "C", "C", "C", "C", "C", "C", "C", "C", "C", "C", "C", "C", "C", "C", "C", "C", "C", "C", "C", "C", "C", "C", "C", "C", "C", "C", "C", "C", "C", "C", "C", "C", "C", "C", "C", "C", "C", "C", "C", "C", "C", "C", "C", "C", "C", "C", "C", "C", "C", "C", "C", "C", "C", "C", "C", "C", "C", "C", "C", "C", "C", "C", "C", "C", "C", "C", "C", "C", "C", "C", "C", "C", "C", "C", "C", "C", "C", "C", "C", "C", "C", "C", "C", "C", "C", "C", "C", "C", "C", "C", "C", "C", "C", "C", "C", "C", "C", "C", "C", "C", "C", "C", "C", "C", "C", "C", "C", "C", "C", "C", "C", "C", "C", "C", "C", "C", "C", "C", "C", "C", "C", "Si", "Er", "Er", "Er", "Er", "Si", "Si", "Si", "Si", "Er", "Er", "Er", "Er", "Si", "Si", "Si", "Si", "Er", "Er", "Er", "Er", "Si", "Si", "Si", "Si", "Er", "Er", "Er", "Er"], "cartesian_positions_angstrom": [[-1.042, 3.936, -13.536], [-7.389, 5.757, -13.36], [-5.398, 4.333, -12.822], [0.819, 2.652, -12.784], [-2.774, 5.181, -11.631], [-1.967, 1.914, -11.615], [-5.828, 7.322, -11.282], [-9.211, 7.273, -11.195], [-5.208, 4.26, -10.55], [-1.237, 5.401, -9.481], [-7.554, 6.218, -9.493], [-6.306, 8.956, -9.492], [-2.52, 2.67, -9.439], [-2.529, 6.21, -9.441], [-6.264, 5.383, -9.417], [1.257, 1.808, -9.408], [-1.225, 1.815, -9.413], [-7.577, 9.728, -9.35], [-3.837, 5.356, -9.398], [-5.016, 6.27, -9.36], [0.018, 2.531, -9.279], [-1.26, 4.458, -8.246], [-7.545, 7.121, -8.219], [-0.001, 3.596, -8.237], [-2.512, 3.582, -8.222], [-6.302, 8.013, -8.203], [1.26, 4.433, -8.198], [-8.811, 7.972, -8.18], [-7.557, 10.684, -8.18], [-3.776, 4.443, -8.172], [-5.036, 7.161, -8.16], [-2.529, 7.124, -8.145], [-6.295, 4.464, -8.145], [-1.251, 5.346, -6.95], [-2.511, 2.676, -6.94], [-7.556, 6.24, -6.928], [-6.299, 8.912, -6.937], [-1.261, 1.777, -6.935], [-0.004, 2.657, -6.932], [1.26, 1.777, -6.928], [-2.517, 6.217, -6.917], [-6.298, 5.361, -6.911], [-7.558, 9.79, -6.913], [-3.783, 5.341, -6.91], [-5.038, 6.246, -6.9], [-1.254, 4.45, -5.684], [-7.554, 7.133, -5.669], [0.002, 3.564, -5.679], [-6.294, 8.021, -5.665], [-2.514, 3.562, -5.671], [1.259, 4.453, -5.667], [-8.815, 8.014, -5.665], [-0.002, 0.003, -5.66], [-5.038, 3.56, -5.661], [-3.778, 4.446, -5.659], [-3.775, 8.02, -5.657], [-5.035, 7.133, -5.652], [0.0, 2.673, -4.412], [-7.554, 6.236, -4.41], [-2.517, 2.667, -4.409], [-1.259, 5.338, -4.414], [-6.298, 8.91, -4.403], [1.255, 1.78, -4.404], [-1.256, 1.782, -4.407], [-2.516, 6.229, -4.406], [-7.56, 9.793, -4.405], [-3.776, 5.342, -4.403], [-6.297, 5.344, -4.4], [-5.037, 6.233, -4.402], [-7.553, 7.121, -3.147], [-6.294, 8.011, -3.147], [-2.518, 7.121, -3.147], [-3.777, 4.451, -3.147], [-5.036, 7.121, -3.147], [-3.777, 8.011, -3.147], [-2.518, 3.561, -3.147], [-1.259, 4.451, -3.147], [-7.553, 10.682, -3.147], [-8.812, 8.011, -3.147], [0.0, 3.561, -3.147], [-1.259, 0.89, -3.147], [-6.294, 8.902, -1.888], [-7.553, 6.231, -1.888], [-3.777, 5.341, -1.888], [-2.518, 6.231, -1.888], [-6.294, 5.341, -1.888], [-5.036, 6.231, -1.888], [-1.259, 5.341, -1.888], [-2.518, 2.67, -1.888], [-8.812, 8.902, -1.888], [-7.553, 9.792, -1.888], [-1.259, 1.78, -1.888], [0.0, 2.67, -1.888], [-7.553, 7.121, -0.629], [-6.294, 8.011, -0.629], [-2.518, 7.121, -0.629], [-3.777, 4.451, -0.629], [-5.036, 7.121, -0.629], [-3.777, 8.011, -0.629], [-2.518, 3.561, -0.629], [-1.259, 4.451, -0.629], [-7.553, 10.682, -0.629], [-8.812, 8.011, -0.629], [0.0, 3.561, -0.629], [1.259, 4.451, -0.629], [-6.294, 8.902, 0.629], [-7.553, 6.231, 0.629], [-3.777, 5.341, 0.629], [-2.518, 6.231, 0.629], [-6.294, 5.341, 0.629], [-5.036, 6.231, 0.629], [-1.259, 5.341, 0.629], [-2.518, 2.67, 0.629], [-8.812, 8.902, 0.629], [-7.553, 9.792, 0.629], [-1.259, 1.78, 0.629], [0.0, 2.67, 0.629], [-7.553, 7.121, 1.888], [-6.294, 8.011, 1.888], [-2.518, 7.121, 1.888], [-3.777, 4.451, 1.888], [-5.036, 7.121, 1.888], [-3.777, 8.011, 1.888], [-2.518, 3.561, 1.888], [-1.259, 4.451, 1.888], [-7.553, 10.682, 1.888], [-8.812, 8.011, 1.888], [0.0, 3.561, 1.888], [1.259, 4.451, 1.888], [-6.294, 8.902, 3.147], [-7.553, 6.231, 3.147], [-3.777, 5.341, 3.147], [-2.518, 6.231, 3.147], [-6.294, 5.341, 3.147], [-5.036, 6.231, 3.147], [-1.259, 5.341, 3.147], [-2.518, 2.67, 3.147], [-8.812, 8.902, 3.147], [-7.553, 9.792, 3.147], [-1.259, 1.78, 3.147], [0.0, 2.67, 3.147], [-3.776, 4.44, 4.393], [-5.04, 3.559, 4.399], [1.258, 4.448, 4.401], [-3.78, 8.013, 4.401], [-1.259, 4.447, 4.408], [-5.034, 7.119, 4.407], [-0.002, 3.561, 4.406], [-10.07, 7.124, 4.406], [-8.809, 8.007, 4.412], [-2.516, 3.555, 4.414], [-6.292, 8.009, 4.412], [-7.551, 7.121, 4.419], [-3.774, 5.322, 5.641], [-5.03, 6.224, 5.657], [-2.518, 6.213, 5.648], [-6.296, 5.35, 5.66], [-1.249, 1.79, 5.649], [-1.26, 5.332, 5.673], [0.007, 2.677, 5.667], [1.265, 1.789, 5.667], [-2.515, 2.655, 5.678], [-7.553, 9.794, 5.671], [-6.303, 8.896, 5.68], [-7.561, 6.223, 5.684], [-2.517, 7.106, 6.884], [-6.283, 4.446, 6.888], [-3.778, 4.41, 6.9], [-5.037, 7.128, 6.914], [1.265, 4.453, 6.913], [0.001, 3.604, 6.92], [-0.002, 0.017, 6.935], [-2.512, 3.558, 6.942], [-6.301, 7.988, 6.961], [-1.269, 4.449, 6.961], [-8.81, 7.972, 6.972], [-7.551, 7.108, 6.982], [1.242, 1.917, 8.014], [-3.794, 5.302, 8.1], [-1.234, 1.844, 8.087], [-4.972, 6.216, 8.139], [-7.587, 9.757, 8.15], [-2.546, 6.19, 8.158], [0.004, 2.642, 8.146], [-6.282, 5.365, 8.18], [-6.293, 8.902, 8.178], [-2.505, 2.618, 8.233], [-1.256, 5.354, 8.233], [-7.576, 6.171, 8.221], [-3.602, 7.316, 9.29], [0.393, 4.306, 9.933], [-2.984, 4.254, 10.023], [-6.848, 9.675, 10.352], [-6.044, 6.405, 10.366], [0.434, 1.811, 11.524], [-3.418, 7.254, 11.562], [-1.43, 5.827, 12.102], [-7.773, 7.651, 12.275], [-1.43, 3.156, 13.237], [-5.211, 8.513, 13.399], [-4.158, 5.089, 13.432], [2.117, 3.321, 13.483], [-1.644, 5.985, 14.579], [-7.916, 7.749, 14.716], [0.251, 4.638, 15.214], [-5.984, 6.378, 15.274], [-3.464, 7.276, 16.465], [0.275, 1.96, 16.404], [-6.19, 9.197, 16.562], [-2.451, 3.88, 16.503], [0.068, 4.779, 17.694], [-6.166, 6.518, 17.754], [2.001, 3.408, 18.251], [-4.272, 5.171, 18.389], [-1.758, 6.067, 19.536], [-8.032, 7.835, 19.485], [-4.485, 7.998, 19.731], [-0.703, 2.643, 19.568]]}}], "notes_on_the_results": {"notes": ["the search could add or remove atoms at the chemical potentials given, as if from a reservoir, and the interface energy includes what that gained; had the two crystals been their only source, with pure elements left over, the same cells would give 3.85 J/m², or less if those elements reacted in turn"]}, "run_times": ["structure search with the learned potential PET-MAD (218 atoms): 1,295 s on 16 vCPUs (AMD EPYC).", "r²SCAN relaxation in our DFT code (218 atoms): 587 s on 16 vCPUs (AMD EPYC).", "r²SCAN single point in our DFT code (218 atoms): 350 s on 16 vCPUs (AMD EPYC)."]}